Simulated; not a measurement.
{"property": "capture of carriers at a defect's level", "host": "monoclinic HfO₂", "formula": "HfO2", "space_group": "P2_1/c", "defect": "F on a site of O next to an interstitial H", "symbol": "F_O–H_i", "level": "(+2/+1)", "lies_on": "site 2 of O's 2 kinds (3 Hf at a mean 2.08 Å in the crystal)", "series": ["Capture at the levels of F_O–H_i in monoclinic HfO₂", "Capture at the (+2/+1) level of F_O in monoclinic HfO₂, alone and with a neighbouring defect", "Capture at the (+2/+1) level of H_i in monoclinic HfO₂, alone and with a neighbouring defect"], "method": "Every value is calculated by DFT, and not measured, in our plane-wave PAW DFT code. Each is under its method's name: the screened hybrid HSE06; DD-r²SCAN, which is r²SCAN with a share of 1/ε∞ = 0.22 of unscreened exact exchange; the middle-range hybrid HISS; or plain r²SCAN, whose gap is too narrow. The cell has 144 sites, on r²SCAN's lattice, with one mean-value k-point and smooth cutoffs centred on 510 eV (HSE06 and HISS) and 570 eV (DD-r²SCAN and r²SCAN). Each charge's start came from a search of many sites, shapes and spins in r²SCAN and HSE06, on an earlier build. HSE06 relaxed those starts. To find two states that a downhill path joins, one charge's structure is then given the other charge and relaxed. Each method relaxed both states at those spins, and followed each along the line through the minima, with closed shells kept unpolarised. Lower electronic states were searched for at both minima's structures, and not at the other points. The points take a looser SCF tolerance than the default, which moved a test's energy by under 0.2 meV. Where the carrier leaves its orbital on the defect, the difference of the two curves is extended as a straight line. Levels have Kumagai and Oba's correction (Phys. Rev. B 89, 195205), and count from that method's own band edges. The ions beyond the cell are added, as a second vibration that a point charge displaces, to the relaxation energies, Huang–Rhys factors, light, barriers and cross-sections. Cross-sections follow Alkauskas, Yan and Van de Walle (Phys. Rev. B 90, 075202), on each method's anharmonic curves. All take HSE06's electron–phonon coupling with the bands within 26 meV of the edge, uncorrected for the cell's charge, and a point charge's Sommerfeld factor at HSE06's harmonic mean mass. That analysis is by our own code. There is no spin–orbit coupling, dispersion term, vibrational entropy or narrowing of the gap by vibrations.", "lab_check": {"result": "This kind missed most of the marks that were set before it was compared with measurements. Only its levels passed. The figures are HSE06's, mostly for Si, Ge and GaN, and no gate oxide or silicon nitride was checked.", "levels": "Passed in HSE06 and DD-r²SCAN, and missed in the other two. 55 of 57 were found, and missed by 0.13 eV on average (10% of the gap), and by up to 0.67. DD-r²SCAN's missed by 0.13, HISS's by 0.18 and r²SCAN's by 0.28. Differences within a host missed by 0.14 eV, which is 90% of their mean size, though those over 0.2 eV had the right sign in 93% of pairs. The only three in oxides (Ga₂O₃ and ZnO) were all about 0.4 eV too shallow (34 to 71% of their depth). HSE06's gaps of GaN and AlN are 8% too narrow, and the other hybrids' 5 to 16% too wide. Oxides' gaps may be further off.", "relaxation_energies": "Missed. 20 were too large by 0.17 eV on average (53% of the measured mean), as an offset and not a factor, and the other hybrids' were larger still. In GaN about 0.07 eV of that comes from how the measured ones are defined. Changes within a host were good to 28%, and those over 0.1 eV had the right sign in 96% of pairs. Ten phonon energies were 37% too low, largely as they leave out the ions beyond the cell.", "light": "Missed. All 16 energies were too low, by 0.45 eV on average (17%; DD-r²SCAN's missed by 12% and HISS's by 11%) and by up to 1.3 in ZnO, though changes over 0.2 eV within a host all had the right sign. Ten widths in GaN were within 11% on average, but their order was unreliable.", "cross_sections": "Missed badly. 30 of 44 got a value. The 16 that release under three times their relaxation energy were off by a median factor of 10, and by up to 10⁵. The other 14 were off by a median factor of about 6,000, and by up to 10¹⁰ or more, nearly all too low, as were all 7 at attractive centres.", "barriers": "Missed. The cross-sections' own had a value for only 11, which missed by 0.02 eV on average, or as much as their size. Of the 16 classical barriers on the curves, 8 were under 0.1 eV, and the rest were 0.12 to 2.3 eV. So a high barrier or a small cross-section here doesn't show that the real capture is slow."}, "known_error": "A random sample, of 69 levels of 25 defects, was repeated in HSE06 in a cell about twice as large, at one k-point. In gaps over 2 eV the levels moved by 0.3% of the gap on average, the relaxation energies by 1.5% of their mean and the barriers by 5% of theirs. In narrower gaps those were 1.3%, 7% and 27%, the last mostly in a few cases. Cross-sections typically moved under twofold, but at worst by over 10⁵ (in Ge). By the later, fuller set of those repeats, about one in nine distances between the minima, and one in seven Huang–Rhys factors, moved by 10% or more. Searching 26 crossings in all coordinates changed their barriers by about 20% of their mean, and lowered 5 by over 0.1 eV. In a small cell, VASP's HSE06 repeated 172 sums of the two relaxation energies to 0.3% of their mean in the wider gaps, and to 0.5% in the narrower. In one more it ended in another electronic state, and was 55% higher. A barrier that rests on an extended curve is rough. Searching 61 defects again, with three times the random moves, found a lower state at 7 of their 183 stable charges (4%).", "definitions": "Q is the mass-weighted distance along the straight line from the higher charge's minimum (x = 0) to the lower's (x = 1). A charge's relaxation energy is its energy at the other's structure above its own minimum. Its phonon energy is from the cell's curvature along Q about that minimum, and its Huang–Rhys factor counts the phonons in its relaxation. A barrier on the curves is the least classical energy at which the two states meet, with the carrier at its band's edge. Tunnelling or a crossing off the line can make a real activation energy far lower, and a repulsive centre's field adds to it. Marcus's is (released − λ)²/4λ, for the mean relaxation energy λ, where the two are within twofold. A capture is inverted if it releases more than the final charge's relaxation energy. Light's energies are vertical ones, between the level and that band's edge. They're given where they lie in the gap and both charges keep the carrier on the defect, and don't show that it glows. A width is at half height, for a Gaussian. It takes one vibration along the line for all those in the cell, and so is narrower than they would give wherever soft and stiff ones both take part. A cross-section is for direct capture by many phonons alone, into one final structure, and is the coefficient over √(3kT/m), with the density-of-states mass. It leaves out capture through excited or hydrogen-like states, other vibrations, Auger capture and light, so a real one can be far larger. The carrier is taken to be in its band, though many oxides trap holes by themselves. A host's atom between the sites, with an empty site beside it, has sometimes just swung aside by about 1 Å, with its bonds whole. A small v is a vacancy.", "notes_with_values_in_HSE06_unless_they_name_another_method": ["In this host HSE06 traps a hole with no defect, about 0.11 eV from its band's edge. So a defect binds one only by as much as its level is deeper than that.", "Some of these results are doubtful; see the notes after them."], "band_gap_eV": {"HSE06": 5.72, "DD-r²SCAN": 6.58, "HISS": 6.58, "r²SCAN": 4.59}, "level_above_valence_band_eV": {"HSE06": 5.32, "DD-r²SCAN": 5.83, "HISS": 6.07, "r²SCAN": 4.45}, "distance_between_the_minima_u½Å": {"HSE06": 2.32, "DD-r²SCAN": 2.48, "HISS": 2.46, "r²SCAN": 1.84}, "longest_move_of_an_atom_Å": {"HSE06": 0.19, "DD-r²SCAN": 0.2, "HISS": 0.2, "r²SCAN": 0.16}, "part_of_each_relaxation_energy_from_ions_beyond_the_cell_eV": 0.28, "states": [{"charge": 2, "net_spin_μB": 0, "structure_in_HSE06": "One H lies between the sites, with 1 O at 0.97 Å. One F lies on a 3-fold site of O, with 3 Hf at 2.16 to 2.28 Å and 6 O at 2.48 to 2.78 Å. Those two atoms are 3.09 Å apart.", "relaxation_energy_eV": {"HSE06": 1.02, "DD-r²SCAN": 1.12, "HISS": 1.14, "r²SCAN": 0.74}, "phonon_energy_meV": {"HSE06": 33, "DD-r²SCAN": 33, "HISS": 34, "r²SCAN": 33}, "Huang_Rhys_factor": {"HSE06": 25.0, "DD-r²SCAN": 28.0, "HISS": 29.0, "r²SCAN": 17.0}}, {"charge": 1, "net_spin_μB": 1, "structure_in_HSE06": "One H lies between the sites, with 1 O at 0.98 Å. One F lies on a 3-fold site of O, with 3 Hf at 2.15 to 2.26 Å and 5 O at 2.47 to 2.77 Å. Those two atoms are 3.08 Å apart.", "relaxation_is_a_rough_one_from_an_extended_curve_in": "HSE06, DD-r²SCAN, HISS and r²SCAN", "relaxation_energy_eV": {"HSE06": 0.73, "DD-r²SCAN": 0.88, "HISS": 0.91, "r²SCAN": 0.54}, "phonon_energy_meV": {"HSE06": 29, "DD-r²SCAN": 31, "HISS": 31, "r²SCAN": 20}, "Huang_Rhys_factor": {"HSE06": 19.0, "DD-r²SCAN": 23.0, "HISS": 23.0, "r²SCAN": 17.0}}], "electron_capture": {"reaction": "F_O–H_i(+2) + e⁻ → F_O–H_i(+1)", "centre": "attractive", "energy_released_eV": {"HSE06": 0.4, "DD-r²SCAN": 0.75, "HISS": 0.51, "r²SCAN": 0.14}, "barrier_rests_on_an_extended_curve_in": "HSE06, DD-r²SCAN, HISS and r²SCAN", "barrier_on_the_curves_eV": {"HSE06": 0.04, "DD-r²SCAN": 0.0, "HISS": 0.05, "r²SCAN": 0.08}, "Marcus's_barrier_eV": {"HSE06": 0.06, "DD-r²SCAN": 0.02, "HISS": 0.07, "r²SCAN": 0.1}, "absorbed_light_that_frees_the_carrier_eV": {"HSE06": 1.42, "DD-r²SCAN": 1.87, "HISS": 1.65, "r²SCAN": 0.88}, "doubts_on_the_cross_section": "A value over 2.7e-14 cm² passes what s-wave scattering allows at 300 K, so it only shows that the capture is very fast.", "direct_multiphonon_cross_section_at_300_K_cm²": {"HSE06": 1.1e-12, "DD-r²SCAN": 4e-12, "HISS": 8.4e-13, "r²SCAN": 1.8e-13}, "its_range_among_the_hybrids_in_decades": 0.7, "in_HSE06": {"coupling_eV_per_u½Å": 0.12, "coupling_taken_at": "F_O–H_i(+1)", "Sommerfeld_factor_at_300_K": 21.0, "coefficient_at_300_K_cm³_per_s": 1e-05, "cross_section_cm²": {"150 K": 1.8e-12, "450 K": 8.1e-13}, "its_activation_energy_near_300_K_eV": -0.02}}, "hole_capture": {"reaction": "F_O–H_i(+1) + h⁺ → F_O–H_i(+2)", "centre": "repulsive", "energy_released_eV": {"HSE06": 5.32, "DD-r²SCAN": 5.83, "HISS": 6.07, "r²SCAN": 4.45}, "barrier_rests_on_an_extended_curve_in": "r²SCAN", "barrier_on_the_curves_eV": {"HSE06": "over 2.5", "DD-r²SCAN": "over 2.5", "HISS": "over 2.5", "r²SCAN": "over 2.5"}, "Marcus's_barrier_eV": {"HSE06": "over 2.5", "DD-r²SCAN": "over 2.5", "HISS": "over 2.5", "r²SCAN": "over 2.5"}, "emitted_light_eV": {"HSE06": 4.3, "DD-r²SCAN": 4.71, "HISS": 4.92, "r²SCAN": 3.71}, "its_width_at_0_K_eV": {"HSE06": 0.54, "DD-r²SCAN": 0.55, "HISS": 0.56, "r²SCAN": 0.53}, "doubts_on_the_cross_section": "In HSE06 the capture releases over three times its relaxation energy, where one vibration gives far too little, and other routes usually take over.", "direct_multiphonon_cross_section_at_300_K_cm²": {"HSE06": "under 1e-24", "DD-r²SCAN": "under 1e-24", "HISS": "under 1e-24", "r²SCAN": "under 1e-24"}, "in_HSE06": {"coupling_eV_per_u½Å": 0.0085, "coupling_taken_at": "F_O–H_i(+1)", "Sommerfeld_factor_at_300_K": 0.0014}}, "agreement_between_methods": {"the_level_lies": {"in the gap's upper half": "HSE06, DD-r²SCAN, HISS and r²SCAN"}, "the_lower_barrier_on_the_curves_is": {"the electron's": "HSE06, DD-r²SCAN, HISS and r²SCAN"}, "the_electron's_capture_is": {"not inverted": "HSE06, DD-r²SCAN, HISS and r²SCAN"}, "the_hole's_capture_is": {"inverted": "HSE06, DD-r²SCAN, HISS and r²SCAN"}, "range_of_λ_among_the_hybrids_as_percent_of_its_mean": 15}, "atoms_in_HSE06": {"orbital_that_takes_the_carrier": "By Löwdin's projections at x = 0.5 and one k-point, which can make like atoms differ, it has 29% on Hf4 (mostly d), 15% on Hf7 (mostly d), 7% on Hf6 (mostly d) and 5% on Hf8 (mostly d), and 18% on the half of the atoms that is furthest from the defect.", "bonds_and_near_distances_that_change_most_Å_from_+2_to_+1": ["Hf4–Hf7 3.36 → 3.20", "Hf8–O10 2.254 → 2.117", "Hf4–O8 2.119 → 2.204", "Hf4–O10 2.071 → 2.133", "O9–Hf4 2.170 → 2.230", "Hf7–O12 2.011 → 2.060", "Hf7–O11 2.118 → 2.165"], "columns": "atom | place at x = 0, in Å from the defect's middle | move to x = 1, in Å | moments at x = 0 and 1, in μB | Bader charges likewise", "nearest_atoms": ["H1 | -0.24 -0.42 -1.47 | 0.05 0.02 0.03 | 0.00 0.00 | 0.60 0.60", "F1 | 0.24 0.42 1.47 | -0.01 0.01 0.04 | 0.00 0.00 | -0.81 -0.81", "O1 | 0.12 -1.18 -1.96 | 0.01 0.01 0.00 | 0.00 0.01 | -1.33 -1.34", "O2 | 0.71 1.19 -1.06 | -0.08 -0.04 0.07 | 0.00 0.03 | -1.37 -1.38", "Hf1 | -1.56 -0.74 1.24 | 0.00 0.00 0.00 | 0.00 0.00 | 2.78 2.77", "Hf2 | 1.55 2.02 0.73 | -0.01 -0.01 0.00 | 0.00 0.01 | 2.80 2.79", "Hf3 | 1.06 -0.29 3.47 | 0.00 0.00 0.01 | 0.00 0.00 | 2.79 2.78", "O3 | -1.62 0.87 -2.79 | -0.01 0.01 0.00 | 0.00 0.00 | -1.41 -1.41", "Hf4 | 2.07 -0.19 -1.83 | 0.02 0.09 -0.04 | 0.00 0.33 | 2.77 2.50", "O4 | 2.50 0.88 2.38 | -0.01 0.00 0.01 | 0.00 0.00 | -1.41 -1.41", "O5 | -2.05 0.76 -0.19 | -0.03 0.00 0.01 | 0.00 0.00 | -1.41 -1.41", "O6 | -0.68 -1.31 3.08 | 0.00 0.00 0.00 | 0.00 0.00 | -1.36 -1.36", "Hf5 | -0.57 -0.63 -4.05 | 0.01 0.00 0.01 | 0.00 0.01 | 2.78 2.77", "O7 | -0.27 -2.14 0.50 | 0.00 0.00 0.00 | 0.00 0.00 | -1.36 -1.36", "O8 | 2.56 -1.68 -0.41 | 0.01 0.01 0.01 | 0.00 0.01 | -1.41 -1.41", "O9 | 2.98 -1.76 -3.02 | 0.02 -0.02 -0.01 | 0.00 0.01 | -1.41 -1.41", "O10 | 3.52 0.91 -2.82 | 0.16 -0.04 -0.09 | 0.00 0.06 | -1.40 -1.44", "Hf6 | 2.33 1.94 -4.45 | 0.02 0.00 0.03 | 0.00 0.09 | 2.78 2.73", "Hf7 | 4.18 2.38 -1.41 | -0.07 -0.04 -0.02 | 0.00 0.19 | 2.77 2.65", "O11 | 4.87 3.02 0.50 | -0.01 0.00 -0.01 | 0.00 0.00 | -1.36 -1.36", "Hf8 | 4.58 -0.67 -4.02 | 0.00 -0.01 -0.01 | 0.00 0.04 | 2.78 2.76", "O12 | 5.32 3.89 -2.12 | -0.02 -0.01 0.00 | 0.00 0.00 | -1.35 -1.36"]}, "curves_in_HSE06": {"columns": "x | Q in u½Å | the cell's energy in eV above its own minimum, of F_O–H_i(+2) | of F_O–H_i(+1). Brackets mark a point that the curve leaves out, as one charge's electrons are changing their state there or before it, and a dash one that wasn't obtained.", "points": ["-1.93 | -4.48 | 2.599 | (2.713)", "-1.41 | -3.28 | 1.398 | (1.544)", "-0.92 | -2.13 | 0.597 | (0.769)", "-0.44 | -1.02 | 0.138 | (0.327)", "0.00 | 0.00 | 0.000 | (0.182)", "0.25 | 0.58 | 0.045 | (0.166)", "0.50 | 1.16 | 0.181 | 0.106", "0.75 | 1.74 | 0.409 | 0.031", "1.00 | 2.32 | 0.731 | 0.000", "1.54 | 3.58 | 1.758 | 0.185", "1.96 | 4.56 | 2.866 | 0.618", "2.42 | 5.63 | 4.386 | 1.411", "2.90 | 6.73 | 6.303 | 2.608"]}, "repeats": {"HSE06_in_96_sites_at_one_k_point": {"note": "A relaxation energy is a rough one, from an extended curve.", "level_above_valence_band_eV": 5.31, "distance_u½Å": 2.24, "relaxation_energies_eV": [1.01, 0.76], "barriers_eV": {"electron": 0.04, "hole": "over 2.5"}}}, "host_crystal": {"primitive_cell_Å": ["5.1136 0.0000 -0.0068", "0.0000 5.1816 0.0000", "-0.8647 0.0000 5.2237"], "supercell_matrix": [[-1, 2, -1], [1, 2, 1], [2, -1, -1]], "nearest_image_Å": 12.4, "means_over_directions_in_r²SCAN": {"optical_permittivity": 4.55, "static_permittivity": 17.6, "mean_longitudinal_optical_phonon_meV": 83}, "masses_of_one_band_and_valley_in_HSE06": {"electron": {"density_of_states": 1.6, "harmonic_mean": 1.3}, "hole": {"density_of_states": 3.1, "harmonic_mean": 2.7}}}, "notes_on_the_results": {"notes_with_values_in_HSE06_unless_they_name_another_method": ["F_O–H_i(+1) is never the lowest charge (a negative U), by at least 1.54 eV: +2 and 0 are equal at 3.78 eV from the valence band's edge.", "In the search for starts this pair at +2 lay above its separated parts at every Fermi level, so there it isn't bound, and would last only while they can't move."]}, "run_times": ["HSE06 relaxation and search for lower electronic states in our DFT code, 3 runs (145 atoms): 31 to 36 s each on one H200.", "HSE06 in our DFT code: both charges' relaxations, the points of both curves, and the searches for lower electronic states, 2 runs (97 to 145 atoms): 147 to 234 s each on one H200.", "HSE06 relaxation of the perfect supercell, and band edges in the primitive cell, in our DFT code, 2 runs (96 to 144 atoms): 12 to 19 s each on one H200.", "HSE06 electron–phonon couplings with the band edges in our DFT code (145 atoms): 110 s on one H200.", "DD-r²SCAN in our DFT code: both charges' relaxations, the points of both curves, and the searches for lower electronic states (145 atoms): 335 s on one H200.", "DD-r²SCAN relaxation of the perfect supercell, and band edges in the primitive cell, in our DFT code (144 atoms): 26 s on one H200.", "HISS in our DFT code: both charges' relaxations, the points of both curves, and the searches for lower electronic states (145 atoms): 279 s on one H200.", "HISS relaxation of the perfect supercell, and band edges in the primitive cell, in our DFT code (144 atoms): 49 s on one H200.", "r²SCAN in our DFT code: both charges' relaxations, the points of both curves, and the searches for lower electronic states (145 atoms): 781 s on 32 vCPUs (AMD EPYC).", "r²SCAN relaxation of the perfect supercell, and band edges in the primitive cell, in our DFT code (144 atoms): 21 s on 32 vCPUs (AMD EPYC)."]}